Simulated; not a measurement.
{"formula": "Na2Ni2TeO6", "space_group": "C2/m", "property": "band gap", "method": {"name": "HSE06, without phonons or spin–orbit coupling, but for the values that name the coupling", "program": "dft", "known_error": "In our tests on 44 magnetic insulators of 3d metals, HSE06 missed the measured gap, mostly an edge of absorption, by 0.7 eV on average, and was usually too wide."}, "notes": ["Whether the gap is direct is judged in the zone of the magnetic cell, which is twice as large as the crystal's primitive cell and folds its bands.", "Excitations within a partly filled d shell can absorb light far below this gap.", "That is with the moments along c, and is only an estimate, since a magnet's band edges may be other states in the two methods.", "The remaining notes are on the crystal's structure and ground state.", "r²SCAN+U can choose the wrong magnetic order, or give one to a crystal that really has none."], "values": {"band_gap_eV": 4.07, "gap_type": "direct", "least_direct_gap_eV": 4.07, "band_gap_with_spin_orbit_eV": 4.07, "sizes_of_the_largest_moments_within_atomic_spheres_μB": {"Ni": 1.7}}, "structure": {"cell": {"a": 5.275, "b": 8.986, "c": 5.758, "beta": 109.59}, "sites": [["Na", "4g", 0, 0.1785, 0], ["Ni", "4h", 0, 0.3351, 0.5], ["Te", "2c", 0, 0, 0.5], ["O", "4i", 0.2357, 0, 0.3044], ["O", "8j", 0.2234, 0.1583, 0.6958]], "relaxed_in": "r²SCAN+U (U = 2.4 eV on Ni)", "starting_structure": "a calculated one from the Open Quantum Materials Database"}, "ground_state": {"method": "r²SCAN+U", "program": "dft", "energy_above_hull_meV_per_atom": 0, "band_gap_eV": 3.02, "band_gap_with_spin_orbit_eV": 3.02, "magnetic_order": "antiferromagnetic"}, "notes_on_the_results": {"notes": ["Spin–orbit coupling doesn't change the gap in r²SCAN+U on this structure, and so is taken not to change HSE06's."]}, "run_times": {"this_property": ["HSE06 single point with band energies (22 atoms, 30 k-points, bands at 5 k-points, spin-polarised): 26 s on 16 vCPUs (AMD EPYC)."]}}